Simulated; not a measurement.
{"material": "amorphous SiO₂/largely crystalline HfO₂ with an oxide layer of 50% B and 50% Pa, at 3.6×10¹⁴ cations/cm²", "family": "thinner and thicker dipole layers between amorphous silica and largely crystalline hafnia", "design": {"dopant": "Pa", "codopant": "B", "share": 50, "cations": 4}, "added_cations_1e14_per_cm2": {"B": 1.81, "Pa": 1.81}, "method": "Learned potentials made this structure. NEP89 quenched the two films, and PET-MAD relaxed them, and then, with every mass set to 25 u, melted the middle of the stack at 5000 K, held it at 3200 K for 4.5 ps, cooled it to 1400 K in 9 ps and then to 100 K, and relaxed it. r²SCAN at 500 eV (PAW, Γ point, dipole correction) then relaxed it for up to 12 steps, towards 0.12 eV/Å. Atoms tagged 0 stayed where the potentials put them, and those tagged 2 moved as one body. The undoped stacks' and crystalline oxides' values were calculated beforehand in the DFT code, with the same PAW files. A threshold shift is the vacuum step of a blank, which is the same stack with a layer of HfO₂, less this stack's. The blank's layer has as many cations as this one. What HSE06 adds to the blank is taken from a blank with eight. No cell was tested for whether bonds still join the silica to the hafnia.", "check_against_measurements": "At this dose the method failed its check. With La, Al and Y, mean shifts from the blank were 0.165 V off, where predicting no shift gives 0.166, though the three came out in the measured order. From the stack with no layer, which wasn't the check's zero, they were 0.05 V off. The measured values were interpolated or scaled from other doses, and the other elements and quantities are unchecked at this one. No measured shift was compared for B. No measured shift was compared for Pa.", "limits": "There is no silicon channel, gate metal or fixed charge, and the layer was put at the interface by hand. The potentials have no explicit long-range electrostatics. PET-MAD's energies favour large dipoles more than r²SCAN's do, so it probably exaggerates differences between layers. The slab's free faces can set its gap. The melt's height is fixed by an assumed volume for each oxide, which the added thickness mostly repeats.", "note": "This is one small glass. Its step scatters from glass to glass by 0.6 to 1.2 V, depending on the layer, so only the mean of many is a prediction. A state's shares are as the DFT code divides it among the atoms, and another division would give other shares.", "zero_of_the_shifts": "The blank only adds HfO₂ to HfO₂, which should shift nothing, yet its vacuum step lies 0.21 ± 0.05 V from that of the stack with no layer, for an unknown cause. So the zero of these shifts is unsure by about that much, and those from the blank were mostly more negative than the measured ones.", "threshold_shift_of_all_cells_V": {"mean": -0.231, "standard_error": 0.065, "cells": 126, "mean_from_the_stack_with_no_layer": -0.014}, "r2SCAN": {"vacuum_step_hafnia_less_silica_eV": -1.96, "slab_gap_eV": 3.119, "highest_filled_state_shares": {"O": 0.8, "Si": 0.01, "Hf": 0.02, "Pa": 0.17, "B": 0.0}, "lowest_empty_state_shares": {"O": 0.09, "Si": 0.0, "Hf": 0.01, "Pa": 0.9, "B": 0.0}, "threshold_shift_V": 0.532, "largest_force_left_eV_per_angstrom": 0.472, "dopants": {"B": {"effective_coordination_number": 3.43, "oxygen_bond_angstrom": 1.408, "share_of_its_oxygens_on_Si": 0.57, "share_of_its_oxygens_on_Hf": 0.43}, "Pa": {"effective_coordination_number": 4.34, "oxygen_bond_angstrom": 2.104, "share_of_its_oxygens_on_Si": 0.0, "share_of_its_oxygens_on_Hf": 0.9}}, "Si_O_Si_bridges": 45, "oxygens_on_one_Si": 6, "O_O_bonds": 0}, "structure_from_the_learned_potentials": {"cell_angstrom": [10.5, 10.5, 28.0], "elements": "O O O O O Si Si O O O O O O O Si O O Si O O O Si Si Si Si O O Si O O O Si O Si O O O O O O O Si O O O Si O Si O O Si Si O O Si O Si O O Si Si O O O Si O Si O O Si O Si O O O O Hf Hf O Hf Hf O O O O O O O O Hf O O Hf Hf O Hf O Hf Hf O O O Hf O Hf Hf O Hf O Hf O O O O Hf O Hf Hf O Hf O Hf O Hf O O O O O O O O O O O O O O O Hf Hf Hf O O O O Pa O O B O B Pa O O O", "tags": "000100001100000111100001011101001111100100100110101111101101001110011110211212212211111222212122211111211222112122121222111211122212112221212112111111111111", "positions_angstrom": [[8.595, 2.858, 5.341], [7.49, 2.323, 7.651], [4.572, 2.184, 7.936], [4.948, 5.904, 11.758], [8.938, 7.068, 8.592], [7.246, 3.088, 6.242], [4.482, 1.883, 6.346], [7.182, 4.684, 6.525], [8.894, 3.084, 12.125], [4.851, 0.009, 9.424], [0.291, 10.341, 8.006], [3.583, 8.041, 5.889], [9.866, 8.601, 6.299], [5.073, 6.066, 6.453], [10.054, 2.414, 5.943], [10.143, 5.277, 11.712], [2.256, 5.734, 12.095], [4.628, 1.615, 9.437], [3.187, 1.969, 10.11], [5.875, 2.416, 5.662], [7.478, 7.368, 6.491], [3.532, 6.531, 6.493], [8.811, 2.454, 8.573], [4.814, 7.517, 11.856], [6.568, 6.095, 7.028], [8.999, 3.703, 9.576], [2.774, 9.826, 10.912], [2.592, 2.552, 11.493], [2.935, 6.519, 8.014], [3.448, 4.773, 9.951], [10.207, 0.818, 5.605], [3.209, 9.513, 6.477], [3.675, 3.559, 12.18], [10.21, 9.091, 11.816], [0.209, 0.006, 12.362], [1.059, 3.008, 11.467], [8.989, 1.138, 9.492], [2.65, 5.409, 5.679], [6.499, 6.269, 8.649], [5.811, 2.083, 10.449], [4.184, 0.282, 6.101], [2.167, 3.931, 6.22], [1.136, 5.999, 9.763], [8.343, 9.506, 8.118], [10.048, 2.59, 7.553], [7.719, 6.68, 9.634], [4.748, 0.429, 12.312], [9.527, 10.202, 9.015], [7.868, 5.537, 10.779], [0.786, 3.398, 5.517], [3.615, 5.034, 11.546], [3.198, 10.462, 12.383], [9.912, 9.277, 10.246], [4.424, 8.045, 10.335], [0.893, 6.22, 11.37], [2.064, 4.099, 7.855], [3.734, 9.362, 9.635], [2.797, 9.665, 13.732], [1.741, 9.798, 5.881], [8.978, 4.356, 11.06], [8.673, 8.107, 7.323], [3.147, 9.31, 8.079], [0.624, 7.747, 11.873], [6.112, 8.216, 12.517], [7.355, 8.895, 11.751], [3.262, 2.797, 5.816], [2.335, 5.307, 8.926], [7.408, 8.07, 10.376], [7.139, 10.464, 11.481], [6.111, 1.18, 11.8], [8.763, 8.771, 12.602], [0.245, 10.005, 6.415], [3.852, 2.741, 22.592], [4.86, 2.793, 18.995], [2.548, 6.552, 18.042], [1.41, 2.74, 22.653], [8.969, 1.0, 18.475], [2.559, 4.49, 22.227], [9.06, 7.989, 20.638], [0.19, 1.911, 12.992], [10.471, 6.239, 21.128], [9.1, 9.745, 22.589], [7.908, 3.721, 14.206], [4.91, 6.178, 18.96], [10.233, 6.149, 19.016], [7.888, 9.42, 17.899], [5.125, 9.806, 18.996], [9.1, 2.744, 22.591], [6.658, 2.742, 22.646], [2.558, 0.989, 22.226], [6.339, 0.992, 20.828], [10.126, 7.815, 16.783], [7.805, 4.491, 22.22], [3.478, 4.538, 18.294], [1.41, 9.738, 22.651], [10.473, 2.741, 21.122], [9.062, 0.998, 20.635], [8.894, 4.502, 18.573], [0.794, 2.813, 16.749], [10.115, 9.784, 19.064], [10.086, 1.124, 16.827], [10.215, 2.787, 18.871], [2.559, 7.988, 22.228], [7.664, 2.758, 18.916], [8.619, 5.118, 15.285], [5.221, 6.242, 21.118], [6.335, 4.492, 20.829], [7.806, 7.991, 22.22], [2.401, 1.364, 12.617], [6.246, 2.748, 17.501], [3.812, 0.992, 20.641], [7.473, 4.356, 16.972], [6.659, 6.242, 22.644], [3.852, 9.744, 22.598], [9.225, 7.97, 18.537], [3.81, 7.996, 20.642], [3.786, 8.08, 18.534], [7.808, 0.992, 22.218], [1.087, 0.991, 20.837], [10.474, 9.739, 21.122], [4.965, 4.475, 16.986], [3.569, 0.908, 18.536], [3.681, 7.697, 12.964], [5.221, 2.741, 21.12], [5.212, 8.025, 17.037], [9.986, 4.442, 16.793], [2.409, 2.481, 18.051], [1.085, 4.492, 20.841], [1.412, 6.239, 22.659], [3.855, 6.242, 22.595], [2.51, 7.641, 15.024], [6.66, 9.742, 22.646], [0.175, 9.68, 14.878], [4.895, 1.08, 17.003], [9.057, 4.497, 20.636], [3.808, 4.496, 20.638], [9.1, 6.241, 22.6], [7.321, 6.559, 15.569], [1.087, 7.986, 20.84], [6.142, 9.917, 17.055], [5.221, 9.742, 21.123], [6.23, 6.176, 17.187], [8.819, 1.486, 13.858], [6.337, 7.993, 20.83], [2.144, 4.513, 16.65], [6.949, 9.729, 15.211], [8.939, 10.13, 15.189], [0.796, 2.533, 14.781], [10.354, 5.976, 14.698], [2.976, 8.318, 13.945], [2.674, 9.687, 18.159], [7.965, 2.619, 13.316], [1.155, 6.45, 16.222], [6.698, 2.166, 12.899], [7.75, 6.42, 18.458], [7.439, 1.161, 16.986]]}, "structure_after_r2SCAN": {"cell_angstrom": [10.5, 10.5, 28.0], "elements": "O O O O O Si Si O O O O O O O Si O O Si O O O Si Si Si Si O O Si O O O Si O Si O O O O O O O Si O O O Si O Si O O Si Si O O Si O Si O O Si Si O O O Si O Si O O Si O Si O O O O Hf Hf O Hf Hf O O O O O O O O Hf O O Hf Hf O Hf O Hf Hf O O O Hf O Hf Hf O Hf O Hf O O O O Hf O Hf Hf O Hf O Hf O Hf O O O O O O O O O O O O O O O Hf Hf Hf O O O O Pa O O B O B Pa O O O", "tags": "000100001100000111100001011101001111100100100110101111101101001110011110211212212211111222212122211111211222112122121222111211122212112221212112111111111111", "positions_angstrom": [[8.595, 2.858, 5.341], [7.49, 2.323, 7.651], [4.572, 2.184, 7.936], [4.937, 5.919, 11.814], [8.938, 7.068, 8.592], [7.246, 3.088, 6.242], [4.482, 1.883, 6.346], [7.182, 4.684, 6.525], [8.789, 3.101, 11.978], [4.836, 0.002, 9.441], [0.291, 10.341, 8.006], [3.583, 8.041, 5.889], [9.866, 8.601, 6.299], [5.073, 6.066, 6.453], [10.054, 2.414, 5.943], [10.136, 5.276, 11.692], [2.253, 5.771, 12.066], [4.601, 1.61, 9.427], [3.165, 1.97, 10.11], [5.875, 2.416, 5.662], [7.478, 7.368, 6.491], [3.532, 6.531, 6.493], [8.811, 2.454, 8.573], [4.775, 7.531, 11.935], [6.568, 6.095, 7.028], [8.97, 3.766, 9.5], [2.719, 9.864, 10.872], [2.541, 2.574, 11.47], [2.935, 6.519, 8.014], [3.46, 4.798, 9.95], [10.207, 0.818, 5.605], [3.209, 9.513, 6.477], [3.626, 3.57, 12.172], [10.196, 9.098, 11.723], [0.166, 0.058, 12.096], [1.009, 3.006, 11.417], [9.006, 1.143, 9.505], [2.65, 5.409, 5.679], [6.499, 6.269, 8.649], [5.787, 2.099, 10.414], [4.184, 0.282, 6.101], [2.167, 3.931, 6.22], [1.12, 5.996, 9.745], [8.343, 9.506, 8.118], [10.048, 2.59, 7.553], [7.705, 6.72, 9.624], [4.7, 0.455, 12.292], [9.527, 10.202, 9.015], [7.868, 5.601, 10.785], [0.786, 3.398, 5.517], [3.612, 5.048, 11.545], [3.143, 10.508, 12.327], [9.875, 9.16, 10.157], [4.348, 8.054, 10.418], [0.88, 6.227, 11.348], [2.064, 4.099, 7.855], [3.709, 9.362, 9.639], [2.724, 9.673, 13.637], [1.741, 9.798, 5.881], [8.962, 4.396, 10.988], [8.673, 8.107, 7.323], [3.147, 9.31, 8.079], [0.61, 7.755, 11.86], [6.086, 8.267, 12.519], [7.318, 8.936, 11.729], [3.262, 2.797, 5.816], [2.335, 5.307, 8.926], [7.352, 8.109, 10.356], [7.108, 10.51, 11.485], [6.054, 1.214, 11.772], [8.754, 8.819, 12.55], [0.245, 10.005, 6.415], [3.37, 3.27, 22.221], [4.394, 3.316, 18.625], [2.077, 7.061, 17.811], [0.928, 3.269, 22.281], [8.437, 1.507, 18.157], [2.078, 5.018, 21.856], [8.578, 8.518, 20.267], [0.146, 1.903, 12.965], [9.989, 6.768, 20.757], [8.619, 10.273, 22.217], [7.812, 3.918, 13.966], [4.469, 6.683, 18.583], [9.77, 6.717, 18.57], [7.324, 10.016, 17.831], [4.647, 10.302, 18.629], [8.618, 3.272, 22.22], [6.177, 3.27, 22.274], [2.077, 1.518, 21.855], [5.858, 1.521, 20.456], [9.631, 8.573, 16.42], [7.324, 5.02, 21.848], [3.068, 5.048, 18.004], [0.928, 10.266, 22.28], [9.991, 3.27, 20.751], [8.58, 1.526, 20.263], [8.395, 4.999, 18.196], [0.364, 3.261, 16.504], [9.654, 10.304, 18.712], [9.631, 1.596, 16.586], [9.724, 3.335, 18.553], [2.077, 8.517, 21.857], [7.164, 3.293, 18.562], [8.168, 5.5, 14.905], [4.739, 6.77, 20.747], [5.854, 5.021, 20.457], [7.324, 8.519, 21.849], [2.36, 1.4, 12.618], [5.764, 3.242, 17.116], [3.33, 1.521, 20.269], [7.011, 4.825, 16.59], [6.178, 6.771, 22.272], [3.371, 10.273, 22.226], [8.693, 8.535, 18.202], [3.329, 8.524, 20.27], [3.374, 8.592, 18.149], [7.327, 1.521, 21.846], [0.606, 1.519, 20.465], [9.993, 10.268, 20.75], [4.482, 4.972, 16.607], [3.128, 1.36, 18.15], [3.704, 7.643, 13.134], [4.74, 3.27, 20.748], [4.799, 8.534, 16.642], [9.528, 4.927, 16.457], [1.948, 2.905, 17.753], [0.604, 5.021, 20.47], [0.93, 6.768, 22.288], [3.373, 6.77, 22.224], [2.17, 7.78, 14.95], [6.178, 10.271, 22.275], [0.21, 10.673, 14.594], [4.448, 1.549, 16.623], [8.575, 5.026, 20.264], [3.326, 5.024, 20.267], [8.619, 6.769, 22.228], [6.732, 6.831, 15.016], [0.606, 8.514, 20.468], [5.767, 10.432, 16.652], [4.739, 10.271, 20.751], [5.744, 6.658, 16.698], [8.716, 1.658, 13.744], [5.855, 8.521, 20.458], [1.634, 5.009, 16.5], [6.912, 9.984, 15.056], [8.905, 10.387, 15.03], [0.643, 2.937, 14.608], [9.882, 6.562, 14.545], [2.848, 8.343, 13.919], [2.217, 10.156, 17.764], [7.882, 2.748, 13.152], [0.608, 6.878, 16.148], [6.594, 2.248, 12.85], [7.286, 6.962, 17.948], [6.968, 1.668, 16.654]]}, "run_times": ["melt and quench of 2 cells with the learned potential PET-MAD, 64 runs (156 atoms): 2,902 to 4,770 s each on 4 vCPUs (AMD EPYC).", "r²SCAN relaxation, 127 runs (156 atoms): 248 to 3,036 s each on 16 vCPUs (AMD EPYC, Intel Xeon).", "HSE06 single point, 4 runs (156 atoms): 382 to 562 s each on 16 vCPUs (AMD EPYC)."]}